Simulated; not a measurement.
{"step": "NH* → H* + N*", "covered_by": "C*, 4 in the cell, or 4.0 a nm²", "face": "Rh(111)", "about": "Part of a network of reactions for the thermal atomic layer deposition of Rh on itself. The slab was cut from the crystal at rev-vdW-DF2's lattice (a = 3.811 Å), and is 6.6 Å thick, with its lowest 50% of atoms held. In rev-vdW-DF2's tests of this slab with Cl, CO and an adatom, a finer k-mesh than the energies' moved an energy of adsorption by up to 0.01 eV (0.6%), a wider cell (where the site was the same) by 0.04 eV (2.1%), and more held layers by 0.06 eV (3.0%), where the percentages are of those energies' mean size. The clean slab has no moment in rev-vdW-DF2, but r²SCAN+rVV10 has a magnetic state that is 3 meV an atom lower, which isn't used.", "method": "Plane-wave PAW DFT in our DFT code. rev-vdW-DF2 made the structures and vibrations, from starts that learned potentials proposed, and r²SCAN+rVV10, optB88-vdW and RPBE are single points on those structures. optB88-vdW is close kin to rev-vdW-DF2, so their agreement shows little. RPBE has no dispersion, so it binds large fragments too weakly, to the slab and to each other. A star marks what is adsorbed. Energies are electronic, with no zero-point energy unless they say so. PET-MAD ran with D3 dispersion. The slab is Rh64, with its lowest 32 atoms held, in a cell of 1.01 nm² by 22.5 Å, with a dipole correction. Its k-mesh is 2×2 shifted for structures and 3×3 shifted for energies, which are extrapolated from a Gaussian smearing of 0.2 eV. Each energy had a search for lower electronic states. rev-vdW-DF2's also tested for a magnet, and the other methods have spin only where it found one. In a bond or a structure the slab's atoms are marked (s) and the layer's (l), and z is from the slab's highest atom under the layer alone. Atoms count as bonded within 1.22 times the sum of their covalent radii plus 0.1 Å, and hollows of different stacking aren't told apart. Wavenumbers are with the slab held still, so by the reduced mass the stretch of a bond to one of its atoms is too low, by up to about half where that atom is much the lighter. The layer is held still too, so the stretch of a heavy atom's bond to one of its light atoms can be several times too low. The layer's copies are spectators, and whatever the equation names is added to them. Every structure has that same count, which stay whole on the slab but are arranged anew, and its energy is taken against the layer alone, as its own search arranged it, which needn't be the lowest way. What is added can squeeze the spectators into the rest of a small cell, which can cost more than on a wide face at this coverage. Only a metal atom that is added, bare or in a complex, may bond to spectators, and not if one of its ligands is their like. Any other bond to one counts as another species, and so as another step. Whether such a layer would form, or last at a process's temperature, isn't tested here. Each reactant and product is at its lowest found, in a cell of its own with the whole layer.", "the_layer_alone_in_rev-vdW-DF2": {"copies_by_their_bonds": {"C to 3 Rh": 4}}, "search": "The learned potential PET-MAD began 18 scans and 40 guesses with the bonds half made, tried tops in 64 further arrangements of the spectators, and refined the lowest. DFT tried 3 of its lowest paths, and a lower one may exist. Moves between sites, of the spectators too, are taken to be faster than the step.", "known_errors": ["Against 15 barriers of small molecules on Ru, Rh, Ir and NiAl, derived from measurements (three are those of functionals that match molecular beams, one of them RPBE), the mean absolute error was 0.41 eV (46% of the mean size) in rev-vdW-DF2, 0.50 (55%) in r²SCAN+rVV10, 0.35 (39%) in optB88-vdW and 0.16 (18%) in RPBE. On average rev-vdW-DF2 put the 7 from the gas 0.56 eV (77%) too low, the 5 splittings on the surface 0.29 eV (31%) too low and the 3 recombinations 0.28 eV (22%) too high. In rev-vdW-DF2, 29 differences between them of over 0.2 eV (0.87 on average) were 58% off, and 86% had the right sign. So rev-vdW-DF2 missed our pass mark (0.2 eV and 25%, with differences under 50% off and 85% right in sign). RPBE met it. Trends between faces are barely tested. No measured case had a halogen, a precursor or a large ligand, or was on Mo or a silicide.", "That check is of clean faces. Among spectators only two values were checked, water's binding among O on Ru and CO's barrier to burning among O on Rh (with 0.44 of a layer, against the measured 0.5), and the mean absolute error was 0.18 eV (20% of the mean size) in rev-vdW-DF2, 0.33 (37%) in r²SCAN+rVV10, 0.18 (21%) in optB88-vdW and 0.27 (30%) in RPBE. These are too few for a pass.", "A lower arrangement may exist. A fragment that is no step's reactant has seldom had such a start.", "Of 161 random states and tops on covered faces, a search twice as long from another seed found one lower by over 0.1 eV for 29 (18%), by 1.12 eV at most, and only a higher one for 25. It found one for 1 of the 2 that had none.", "In 14 random cases with no spin in the narrower cells, VASP's r²SCAN+rVV10 gave the saddles' heights over their two ends within 0.008 eV of this program's on average (1.0% of their mean size), and 0.04 eV at worst."], "outcome": "The top is a saddle that was converged on DFT's forces, with a negative curvature along its mode. DFT relaxations from its two sides gave the structures before and after it. Those could stop at 0.05 eV/Å, so either may be a shelf and no true minimum.", "top_above_the_reactants_eV": {"covered": {"rev-vdW-DF2": 1.2, "r²SCAN+rVV10": 1.23, "optB88-vdW": 1.25, "RPBE": 1.24, "range": "0.05 eV, 4% of their mean size (0.05 eV without RPBE)"}, "clean": {"rev-vdW-DF2": 1.17, "r²SCAN+rVV10": 1.18, "optB88-vdW": 1.23, "RPBE": 1.2}}, "top_above_the_products_eV": {"covered": {"rev-vdW-DF2": 0.85, "r²SCAN+rVV10": 0.92, "optB88-vdW": 0.85, "RPBE": 0.88, "range": "0.07 eV, 8% of their mean size (0.07 eV without RPBE)"}, "clean": {"rev-vdW-DF2": 1.09, "r²SCAN+rVV10": 1.19, "optB88-vdW": 1.08, "RPBE": 1.07}}, "reaction_energy_eV": {"covered": {"rev-vdW-DF2": 0.34, "r²SCAN+rVV10": 0.31, "optB88-vdW": 0.4, "RPBE": 0.36, "range": "0.09 eV, 26% of their mean size (0.09 eV without RPBE)", "signs": "agree"}, "clean": {"rev-vdW-DF2": 0.08, "r²SCAN+rVV10": -0.01, "optB88-vdW": 0.15, "RPBE": 0.13}}, "rise_of_the_top_from_the_clean_face_eV": {"rev-vdW-DF2": 0.36, "r²SCAN+rVV10": 0.41, "optB88-vdW": 0.35, "RPBE": 0.34, "range": "0.07 eV, 19% of their mean size (0.06 eV without RPBE)", "signs": "agree"}, "rates": {"about": "By transition-state theory, at kT/h over the highest in free energy of the top and the two sides, with no tunnelling, diffusion or count of equivalent paths. Where two fragments meet, a constant is per site, and is to be multiplied by both coverages. The adsorbate's atoms vibrate harmonically on a rigid slab, with imaginary modes and those under 50 cm⁻¹ raised to that, which understates the entropy of what is loosely bound. They leave out the layer's own vibrations and the entropy of its arrangements.", "°C": [200, 300, 400], "forward": {"rev-vdW-DF2_zero_point_change_to_the_top_eV": -0.16, "rev-vdW-DF2_prefactor_over_the_top_at_300_°C_per_s": "1.3e+13", "log10_rate_constant_per_s": {"rev-vdW-DF2": [2.0, 4.0, 5.4], "r²SCAN+rVV10": [1.6, 3.7, 5.1], "optB88-vdW": [1.4, 3.5, 5.0], "RPBE": [1.6, 3.6, 5.1], "range": [0.6, 0.5, 0.4], "range_without_RPBE": [0.6, 0.5, 0.4]}}, "backward": {"rev-vdW-DF2_zero_point_change_to_the_top_eV": -0.03, "rev-vdW-DF2_prefactor_over_the_top_at_300_°C_per_s": "1.3e+13", "log10_rate_constant_per_s": {"rev-vdW-DF2": [4.3, 5.9, 7.0], "r²SCAN+rVV10": [3.5, 5.3, 6.5], "optB88-vdW": [4.3, 5.9, 7.0], "RPBE": [4.0, 5.6, 6.8], "range": [0.8, 0.6, 0.5], "range_without_RPBE": [0.8, 0.6, 0.5]}}}, "in_rev-vdW-DF2": {"apart": {"NH*": "N to 3 Rh", "H*": "H to 3 Rh", "N*": "N to 3 Rh"}, "along_the_path": {"before": {"eV_against_the_top_on_the_structures_mesh": -1.24, "parting_N1–H2_Å": 1.03, "bonded": "N to 3 Rh"}, "top": {"eV_against_the_top_on_the_structures_mesh": 0.0, "parting_N1–H2_Å": 1.51, "bonded": "N to 3 Rh; H to 1 Rh"}, "after": {"eV_against_the_top_on_the_structures_mesh": -0.81, "parting_N1–H2_Å": 2.79, "bonded": "N to 3 Rh; H to 3 Rh"}}, "at_the_top": {"bonds_to_the_slab_Å": {"N1–Rh(s)": [1.92, 1.92, 2.02], "H2–Rh(s)": [1.63]}, "bader_charge_e": -0.51, "bader_charges_e": {"N1": -0.65, "H2": 0.14}, "work_function_eV": {"the_layer_alone": 5.79, "with_it": 5.81}, "wavenumbers_cm-1": "1068i 379 383 456 553 1807", "to_the_nearest_spectators_Å": ["H2–C(l) 3.37", "N1–C(l) 4.02", "N1–C(l) 4.15"], "structure_Å": "N1 0.00 0.00 1.23; H2 -1.21 0.80 1.69; Rh(s) 1.26 0.80 0.03; Rh(s) -1.41 0.85 0.07; Rh(s) -0.13 -1.49 0.03; C(l) -4.12 -0.74 0.98; C(l) 2.74 -2.94 1.02; C(l) 1.27 3.94 1.01"}}, "run_times": ["a search for a fragment's layers with the learned potential PET-MAD (78 atoms): 1,250 s on 16 vCPUs (AMD EPYC).", "anneals by molecular dynamics, and relaxations with a learned potential, and not DFT (68 atoms): 136 s on one shared H100.", "relaxations with a learned potential, and not DFT (68 atoms): 1 s on one shared H100.", "rev-vdW-DF2 relaxation of a slab in our DFT code, 4 runs (68 atoms): 26 to 57 s each on 16 vCPUs (AMD EPYC).", "rev-vdW-DF2 single point on a slab in our DFT code, with a search for lower electronic states, 3 runs (68 to 70 atoms): 28 to 1,027 s each on 16 vCPUs (AMD EPYC, Intel Xeon).", "a search for a fragment's poses with the learned potential PET-MAD (66 atoms): 81 s on 16 vCPUs (AMD EPYC).", "a search for a step's saddles with the learned potential PET-MAD, 2 runs (66 to 70 atoms): 483 to 801 s each on 16 vCPUs (AMD EPYC).", "a search for a fragment's poses among spectators with the learned potential PET-MAD (70 atoms): 105 s on 16 vCPUs (AMD EPYC).", "rev-vdW-DF2 search for a saddle and its ends in our DFT code, with the learned potential PET-MAD choosing the steps (70 atoms): 707 s on 16 vCPUs (Intel Xeon).", "r²SCAN+rVV10 single point on a slab in our DFT code, with a search for lower electronic states, 2 runs (68 to 70 atoms): 116 to 195 s each on 16 vCPUs (AMD EPYC, Intel Xeon).", "optB88-vdW single point on a slab in our DFT code, with a search for lower electronic states, 2 runs (68 to 70 atoms): 49 to 55 s each on 16 vCPUs (AMD EPYC).", "RPBE single point on a slab in our DFT code, with a search for lower electronic states, 2 runs (68 to 70 atoms): 29 to 42 s each on 16 vCPUs (AMD EPYC, Intel Xeon).", "rev-vdW-DF2 force constants of an adsorbate by finite differences in our DFT code (70 atoms): 151 s on 16 vCPUs (AMD EPYC)."]}